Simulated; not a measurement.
{"formula": "CaC2O4·3H2O", "space_group": "P-1", "property": "phonon spectrum", "method": {"name": "harmonic phonons by finite displacements in r²SCAN+rVV10", "program": "The DFT code for the forces and phonopy 4.13 for the interpolation, with our own scripts for the force constants and sums", "known_error": "In our tests of r²SCAN on insulators without moments, the highest optical frequency at Γ, without any longitudinal shift, was typically 1.3% from the measured one (91 crystals) and the entropy at 298 K 1.2% (62), with nine in ten within about 6 and 4%, but one soft polar mode was 30% too low."}, "notes": ["The force constants are from frozen waves at 8 distinct wavevectors, on a superlattice that is at least 12 Å across.", "The LO–TO splitting is from Born charges and ε∞ found by perturbation theory with r²SCAN.", "The optical frequencies at Γ are without the shift of the longitudinal modes.", "The sums over the modes are given whether or not the crystal survives to each temperature, and leave out anharmonicity and thermal expansion.", "An instability between the calculated wavevectors could be missed, as could a weak one to a uniform strain.", "The Debye temperature is that of a Debye spectrum with the same mean frequency, and can lie far from the usual one, which rests on the sound waves.", "The dispersion's lines are in the reciprocal axes of the conventional cell, and run from Γ up to the wave that doubles the primitive cell. A point with * is interpolated, which is least sure for the lowest branches, and can make a real mode imaginary. At ζ = 0 the longitudinal modes have their shift for that direction. Only the lowest and the highest modes are listed, and … stands for the rest.", "Wavevectors q are in the reciprocal axes of the conventional cell.", "The remaining notes are on the crystal's structure and ground state.", "The gap in r²SCAN+rVV10 is typically 20 to 30% too narrow, by our tests."], "caution": "Some of these results are doubtful; see the notes after them.", "structure": {"cell": {"a": 6.073, "b": 6.986, "c": 8.359, "alpha": 76.38, "beta": 69.31, "gamma": 69.67}, "sites": [["Ca", "2i", 0.0933, 0.2697, 0.1911], ["H", "2i", 0.1575, 0.2114, 0.836], ["H", "2i", 0.2139, 0.0013, 0.5769], ["H", "2i", 0.2671, 0.9793, 0.9137], ["H", "2i", 0.2918, 0.8481, 0.3722], ["H", "2i", 0.3766, 0.8107, 0.6694], ["H", "2i", 0.4629, 0.8664, 0.1847], ["C", "2i", 0.062, 0.398, 0.5489], ["C", "2i", 0.4193, 0.5759, 0.9446], ["O", "2i", 0.0721, 0.409, 0.6935], ["O", "2i", 0.1416, 0.2403, 0.475], ["O", "2i", 0.2207, 0.1225, 0.9312], ["O", "2i", 0.2311, 0.537, 0.9496], ["O", "2i", 0.2483, 0.8508, 0.6129], ["O", "2i", 0.2897, 0.8969, 0.2534], ["O", "2i", 0.4925, 0.7278, 0.8575]], "relaxed_in": "r²SCAN+rVV10", "starting_structure": "a measured one from the Crystallography Open Database"}, "values": {"has_imaginary_modes": false, "highest_frequency_cm-1": 3632, "optical_frequencies_at_gamma_cm-1": [66, 92, 108, 111, 116, 122, 125, 136, 147, 153, 157, 162, 162, 166, 180, 183, 189, 194, 201, 214, 215, 222, 225, 242, 245, 247, 259, 260, 263, 276, 290, 306, 309, 324, 334, 397, 420, 450, 481, 496, 500, 509, 519, 538, 556, 598, 607, 608, 630, 640, 658, 684, 702, 707, 752, 785, 799, 805, 809, 856, 863, 869, 877, 902, 917, 932, 952, 1349, 1354, 1469, 1470, 1605, 1605, 1628, 1633, 1652, 1657, 1668, 1681, 1686, 1704, 3186, 3191, 3217, 3235, 3490, 3492, 3513, 3514, 3596, 3599, 3608, 3610], "highest_longitudinal_frequency_at_gamma_cm-1": 3632, "frequencies_at_zone_boundary_cm-1": {"q = (0, 0, 1/2)": [42, 57, 67, 70, 94, 101, 106, 116, 116, 124, 134, 138, 146, 161, 163, 167, 173, 174, 184, 185, 198, 198, 217, 218, 228, 234, 241, 243, 251, 251, 260, 265, 282, 294, 306, 309, 327, 343, 396, 419, 452, 472, 498, 500, 520, 520, 538, 553, 602, 603, 618, 631, 665, 687, 690, 695, 717, 742, 794, 799, 802, 813, 856, 863, 874, 877, 903, 918, 936, 952, 1354, 1357, 1469, 1470, 1605, 1606, 1640, 1642, 1652, 1667, 1674, 1675, 1698, 1700, 3193, 3197, 3226, 3235, 3487, 3496, 3515, 3527, 3597, 3602, 3610, 3619], "q = (1/2, 1/2, 0)": [46, 65, 80, 83, 89, 94, 107, 113, 120, 127, 130, 140, 164, 165, 169, 173, 174, 180, 186, 189, 195, 198, 214, 218, 221, 221, 236, 239, 247, 251, 266, 275, 279, 287, 296, 319, 324, 331, 394, 420, 460, 488, 496, 509, 515, 519, 530, 558, 595, 607, 618, 634, 644, 653, 678, 702, 727, 738, 791, 798, 810, 822, 857, 865, 874, 878, 907, 916, 928, 961, 1352, 1354, 1469, 1470, 1606, 1606, 1629, 1650, 1665, 1665, 1674, 1688, 1689, 1703, 3189, 3191, 3217, 3249, 3487, 3502, 3509, 3519, 3593, 3598, 3613, 3616], "q = (1/2, 0, 0)": [50, 68, 77, 79, 82, 95, 95, 119, 120, 137, 139, 149, 149, 158, 171, 172, 179, 182, 185, 188, 190, 204, 215, 220, 222, 228, 236, 245, 254, 254, 266, 267, 272, 278, 303, 311, 327, 341, 396, 419, 468, 484, 486, 513, 514, 525, 530, 560, 595, 604, 622, 628, 644, 651, 689, 705, 728, 730, 782, 803, 813, 823, 855, 861, 867, 881, 890, 916, 942, 949, 1353, 1356, 1469, 1470, 1602, 1606, 1639, 1652, 1664, 1665, 1671, 1676, 1687, 1689, 3192, 3194, 3213, 3244, 3487, 3503, 3512, 3518, 3591, 3604, 3611, 3616], "q = (1/2, 0, 1/2)": [51, 63, 74, 80, 94, 98, 110, 110, 118, 125, 137, 148, 152, 159, 168, 170, 179, 179, 187, 193, 200, 203, 210, 212, 220, 233, 234, 240, 245, 256, 263, 268, 281, 282, 313, 315, 322, 334, 396, 420, 461, 476, 489, 509, 513, 524, 524, 566, 596, 604, 616, 625, 647, 675, 697, 708, 713, 728, 790, 799, 808, 819, 855, 862, 863, 886, 890, 917, 942, 949, 1347, 1364, 1469, 1469, 1602, 1607, 1634, 1635, 1658, 1664, 1671, 1684, 1695, 1697, 3188, 3200, 3214, 3251, 3487, 3501, 3509, 3530, 3596, 3601, 3606, 3615], "q = (0, 1/2, 1/2)": [53, 64, 73, 80, 90, 99, 102, 112, 122, 129, 131, 139, 145, 150, 162, 164, 169, 176, 180, 191, 194, 206, 212, 222, 231, 235, 238, 244, 245, 255, 264, 264, 278, 283, 297, 304, 324, 343, 398, 417, 454, 484, 500, 507, 508, 521, 522, 553, 598, 601, 619, 627, 660, 665, 684, 711, 724, 743, 788, 802, 816, 826, 857, 859, 872, 881, 896, 917, 938, 952, 1352, 1358, 1469, 1470, 1598, 1612, 1639, 1648, 1654, 1659, 1666, 1686, 1690, 1712, 3183, 3197, 3206, 3274, 3487, 3493, 3515, 3516, 3595, 3597, 3616, 3625], "q = (0, 1/2, 0)": [54, 61, 63, 90, 93, 98, 104, 112, 113, 122, 124, 138, 140, 141, 156, 165, 172, 175, 187, 190, 200, 204, 220, 220, 229, 232, 237, 246, 249, 251, 268, 272, 278, 295, 301, 309, 320, 337, 396, 422, 455, 475, 497, 506, 507, 522, 538, 559, 600, 603, 615, 628, 637, 657, 689, 697, 727, 747, 790, 807, 820, 824, 857, 858, 872, 879, 896, 918, 939, 952, 1348, 1367, 1469, 1470, 1601, 1606, 1630, 1640, 1651, 1658, 1671, 1692, 1694, 1708, 3188, 3189, 3220, 3279, 3489, 3492, 3511, 3518, 3595, 3602, 3608, 3631], "q = (1/2, 1/2, 1/2)": [60, 73, 76, 90, 93, 104, 108, 115, 117, 125, 126, 136, 150, 152, 167, 171, 177, 178, 188, 191, 193, 200, 203, 222, 224, 236, 240, 242, 250, 253, 257, 270, 279, 286, 306, 314, 328, 330, 393, 419, 454, 484, 500, 502, 513, 517, 524, 563, 596, 607, 609, 639, 646, 678, 692, 705, 708, 728, 785, 804, 813, 820, 856, 864, 870, 887, 904, 916, 926, 962, 1350, 1355, 1469, 1470, 1605, 1608, 1629, 1636, 1661, 1665, 1672, 1679, 1686, 1732, 3188, 3193, 3214, 3252, 3487, 3501, 3514, 3518, 3594, 3601, 3610, 3611]}, "dispersion_cm-1": {"(ζ, 0, 0)": {"ζ = 0": [0, 0, 0, 66, 92, 108, 115, 116, 122, 127, 140, 147, 153, 158, 162, 162, 166, "…", 3515, 3596, 3599, 3608, 3620], "ζ = 1/4*": [32, 42, 59, 76, 86, 101, 107, 120, 125, 131, 139, 143, 151, 157, 165, "…", 3517, 3593, 3602, 3610, 3618], "ζ = 1/2": [50, 68, 77, 79, 82, 95, 95, 119, 120, 137, 139, 149, 149, 158, 171, "…", 3518, 3591, 3604, 3611, 3616]}, "(0, ζ, 0)": {"ζ = 0": [0, 0, 0, 66, 92, 108, 111, 116, 122, 126, 136, 147, 153, 157, 162, 164, 166, "…", 3517, 3599, 3602, 3608, 3630], "ζ = 1/4*": [31, 34, 63, 72, 95, 100, 108, 114, 122, 125, 131, 141, 145, 147, 155, "…", 3517, 3597, 3602, 3608, 3631], "ζ = 1/2": [54, 61, 63, 90, 93, 98, 104, 112, 113, 122, 124, 138, 140, 141, 156, "…", 3518, 3595, 3602, 3608, 3631]}, "(0, 0, ζ)": {"ζ = 0": [0, 0, 0, 66, 92, 108, 113, 116, 122, 128, 138, 147, 153, 158, 162, 162, 166, 180, "…", 3529, 3599, 3602, 3608, 3619], "ζ = 1/4*": [26, 35, 61, 67, 92, 98, 111, 113, 121, 123, 140, 144, 146, 155, 161, "…", 3528, 3598, 3602, 3609, 3619], "ζ = 1/2": [42, 57, 67, 69, 94, 101, 106, 116, 116, 124, 134, 138, 146, 161, 163, "…", 3527, 3597, 3601, 3610, 3619]}}, "density_of_states": {"bin_width_cm-1": 200, "percent_of_modes": [22, 19, 10, 11, 11, 0, 2, 2, 10, 0, 0, 0, 0, 0, 0, 2, 2, 6, 3]}, "mean_frequency_cm-1": 964, "mean_frequency_by_element_cm-1": {"Ca": 221, "H": 1687, "C": 969, "O": 450}, "debye_temperature_of_the_mean_frequency_K": 1850, "widest_gap_cm-1": 1445, "branch_groups": [{"branches": 38, "range_cm-1": [0, 346], "kinetic_energy_percent": {"O": 74, "Ca": 16}}, {"branches": 1, "range_cm-1": [393, 398], "kinetic_energy_percent": {"O": 93}}, {"branches": 1, "range_cm-1": [417, 422], "kinetic_energy_percent": {"O": 92}}, {"branches": 7, "range_cm-1": [450, 545], "kinetic_energy_percent": {"H": 42, "O": 36, "C": 21}}, {"branches": 1, "range_cm-1": [552, 566], "kinetic_energy_percent": {"H": 89}}, {"branches": 10, "range_cm-1": [594, 752], "kinetic_energy_percent": {"H": 72, "O": 23}}, {"branches": 4, "range_cm-1": [782, 829], "kinetic_energy_percent": {"H": 54, "O": 34, "C": 12}}, {"branches": 5, "range_cm-1": [855, 907], "kinetic_energy_percent": {"H": 46, "C": 39, "O": 15}}, {"branches": 1, "range_cm-1": [916, 918], "kinetic_energy_percent": {"O": 70, "C": 25}}, {"branches": 2, "range_cm-1": [926, 962], "kinetic_energy_percent": {"H": 77, "O": 18}}, {"branches": 2, "range_cm-1": [1347, 1377], "kinetic_energy_percent": {"O": 55, "C": 44}}, {"branches": 2, "range_cm-1": [1469, 1471], "kinetic_energy_percent": {"C": 64, "O": 36}}, {"branches": 2, "range_cm-1": [1598, 1612], "kinetic_energy_percent": {"H": 68, "C": 21, "O": 11}}, {"branches": 8, "range_cm-1": [1627, 1737], "kinetic_energy_percent": {"H": 54, "C": 31, "O": 16}}, {"branches": 4, "range_cm-1": [3182, 3280], "kinetic_energy_percent": {"H": 94}}, {"branches": 4, "range_cm-1": [3487, 3535], "kinetic_energy_percent": {"H": 94}}, {"branches": 4, "range_cm-1": [3591, 3632], "kinetic_energy_percent": {"H": 94}}], "zero_point_energy_meV_per_atom": 179.4, "vibrational_free_energy_meV_per_atom": {"50 K": 179, "100 K": 178, "200 K": 171, "298 K": 159, "600 K": 98, "1000 K": -25}, "vibrational_entropy_J_per_K_mol_atoms": {"50 K": 1.1, "100 K": 3.8, "200 K": 9.2, "298 K": 13.8, "600 K": 24.6, "1000 K": 34.3}, "isochoric_heat_capacity_J_per_K_mol_atoms": {"50 K": 2.3, "100 K": 5.8, "200 K": 10.1, "298 K": 13.0, "600 K": 17.6, "1000 K": 20.4}, "isochoric_specific_heat_at_298_K_J_per_g_K": 1.14, "mean_on_site_force_constant_N_per_m": {"Ca": 141, "H": 262, "C": 884, "O": 481}, "rms_displacement_along_one_axis_at_298_K_Å": {"Ca": 0.108, "H": 0.189, "C": 0.114, "O": 0.144}, "rms_displacement_along_one_axis_at_0_K_Å": {"Ca": 0.051, "H": 0.142, "C": 0.058, "O": 0.073}, "rms_displacement_by_axis_at_298_K_Å": {"Ca": {"a": 0.109, "b": 0.109, "c": 0.101}, "H": {"a": 0.206, "b": 0.187, "c": 0.183}, "C": {"a": 0.123, "b": 0.11, "c": 0.105}, "O": {"a": 0.161, "b": 0.138, "c": 0.132}}}, "ground_state": {"method": "r²SCAN+rVV10", "program": "dft", "energy_above_hull_meV_per_atom": 28, "magnetic_order": "none"}, "notes_on_the_results": {"notes": ["The zone's boundary is listed only where a wave doubles the cell. The softest mode there has 60% of its kinetic energy on O and 29% on Ca, and moves the atoms mostly along a.", "The displacements are rough, since they rest on long waves that slide layers, chains or molecules past one another."]}, "run_times": {"this_property": ["r²SCAN+rVV10 single point, 433 runs: from 4 s (32 atoms, 32 k-points) to 18 s (64 atoms, 16 k-points) on 16 vCPUs (AMD EPYC), summing to 80 min.", "r²SCAN DFPT permittivity and Born charges with their ground state (32 atoms, 36 k-points, further k-points of its own for the field's response): 13 s on 16 vCPUs (AMD EPYC).", "phonopy, phonon spectrum and thermal properties from given force constants (32 atoms): 18 s on 4 vCPUs (AMD EPYC).", "phonopy, phonon density of states from given force constants (32 atoms): 8 s on 4 vCPUs (AMD EPYC).", "phonopy, phonon dispersion from given force constants (32 atoms): 2 s on 4 vCPUs (AMD EPYC).", "Together these used 21 vCPU-hours."]}}